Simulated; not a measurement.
{"material": "VNi₃ on AlGaN₂(10-10)", "family": "contacts to nitride semiconductors", "design": {"semiconductor": "AlGaN2", "face": "(10-10)", "contact": "VNi3"}, "name": "VNi₃ on AlGaN₂(10-10)", "semiconductor": "AlGaN2", "semiconductor_face": "(10-10)", "contact": "VNi3", "contact_structure": "relaxed from COD 1537762", "contact_space_group": "I4/mmm", "spin": "none, so any magnetic order is left out", "terminating_element": null, "segregated_element": null, "method": "Periodic cells of alternating semiconductor and contact, each with two interfaces and its own orientation of the contact, which takes the strain. The learned potential PET-MAD chose each cell's endings and arrangement. Our DFT code then relaxed all but the semiconductor's middle in r²SCAN (PAW, 480 eV). A barrier joins r²SCAN's Fermi level to the bulk's HSE06 band edges through the electrostatic potential in that middle, with spin–orbit coupling in the valence edge. It is the named face's, and the interface energy is the mean of that face's and the opposite one's. The interface energy is against the bulk semiconductor and the strained contact, whose strain energy is the learned potential's, at the chemical potentials given, which are in the middle of any range that is left free, and against the pure element for any added atoms. That with no reservoir has each cell at the potentials that favour it least, of those that the two crystals allow with the difference between the two mixed elements held as given. A relaxation has settled once its forces are under 0.12 eV/Å and the next step promises under 0.03 eV, or once they are under 0.35 eV/Å and two steps have gained under 0.03 eV.", "check_against_measurements": {"summary": "This method failed its comparison with measurements on such contacts. Against published electron barriers of 13 contacts on GaN and AlN, it was 1.16 eV off (root mean square), though studies of n-type and p-type layers differ by more than that among themselves. Within one study, the difference between two contacts was 1.00 eV off, which is worse than the 0.42 eV of predicting none. AlGaN₂, BN, most compounds and interface energies are unchecked. That comparison came before the search was made to favour stoichiometric faces, and a rerun of most of its cases was still worse than predicting none. The calculated gaps of GaN and AlN are 3.15 and 5.61 eV, against a measured 3.43 (Liu et al., MRS Proceedings) and 6.02 (Physical Review B 82, 075208, 2010). So these values are this method's, and aren't known to be a real contact's.", "properties": {}}, "notes": ["this face is nonpolar, but the ordered crystal's two sides differ, so the barrier is one side's, and is rough, as the potential's slope in the semiconductor's middle is followed in a straight line to the face", "every interface is clean and at 0 K; the search lets the outer 3 to 4 Å of each crystal mix, which for a reactive metal can take up most or all of the contact, as that may be only 11 Å thick", "the search is short and can miss the lowest arrangement, and the barriers have no image lowering or band bending", "the k-mesh is shifted to leave out the zone's centre, so states at a band's very edge aren't sampled; a negative barrier means that the Fermi level lies in the band, and its size is rough", "VASP supplied the band edges' small steps from the k-mesh to the true extrema, and the spin–orbit shift", "the two mixed elements' chemical potentials differ as the energies of formation of AlN and GaN do, or as nearly as the contact allows", "in choosing the cells, any more or less N than a stoichiometric face has was priced at whichever end of the semiconductor's range of chemical potentials favours it least", "AlGaN₂ is an ordered crystal, which stands for the alloy with equal parts"], "electron_barrier_eV": 1.57, "hole_barrier_eV": 2.61, "hse06_band_gap_eV": 4.18, "interface_energy_J_per_m2": 1.94, "interface_energy_with_no_reservoir_J_per_m2": 2.07, "values_are": "means over the cells", "cells_without_a_result": 0, "barrier_standard_error_eV": 0.17, "barrier_standard_error_is": "from these cells' scatter", "chemical_potentials_against_the_elements_eV": {"Al": -2.6, "Ga": -0.65, "N": -0.65, "V": -0.45, "Ni": -0.15}, "cells": [{"contact_face": "(112)", "contact_strains_percent": [3.3, -3.3], "area_angstrom2": 64.1, "formula": "Al36Ga40N76Ni63V21", "electron_barrier_eV": 1.87, "hole_barrier_eV": 2.31, "interface_energy_J_per_m2": 1.71, "rough_electron_barrier_at_the_opposite_face_eV": 1.36, "k_mesh": [6, 2, 1], "largest_force_eV_per_angstrom": 0.068, "relaxation_settled": true, "thickest_mixed_layer_angstrom": 0.0, "contact_atoms": 84, "contact_atoms_over_3.6_angstrom_from_the_semiconductors": 60, "structure_from_the_learned_potential": {"lattice_angstrom": [[0.0, 5.098, 0.0], [-12.582, 0.0, 0.0], [-3.626, 0.177, 40.546]], "species": ["Ni", "V", "Ni", "V", "Ni", "Ni", "Ni", "Ni", "V", "Ni", "Ni", "Ni", "Ni", "Ni", "Ni", "Ni", "Ni", "Ni", "Ni", "Ni", "Ni", "V", "V", "V", "N", "N", "Ga", "Ga", "Ga", "Ga", "N", "N", "Al", "Al", "N", "N", "N", "N", "Al", "Al", "N", "N", "N", "Ga", "Ga", "Ga", "N", "Ga", "Al", "N", "N", "Al", "Al", "N", "Al", "N", "N", "N", "N", "N", "Ga", "Ga", "Ga", "Ga", "Al", "N", "Al", "N", "Al", "N", "Al", "N", "Ga", "N", "Ga", "N", "Ga", "N", "Ga", "N", "Al", "N", "Al", "N", "Al", "N", "Al", "N", "Ga", "N", "Ga", "N", "Ga", "N", "Ga", "N", "Al", "N", "Al", "N", "Al", "N", "Al", "N", "Ga", "N", "Ga", "N", "Ga", "N", "Ga", "N", "Al", "N", "Al", "N", "Al", "N", "Al", "N", "Ga", "N", "Ga", "N", "Ga", "N", "Ga", "N", "Al", "N", "Al", "N", "Al", "N", "Al", "N", "Ga", "N", "Ga", "N", "Ga", "N", "Ga", "N", "Al", "Al", "Al", "Al", "N", "N", "N", "N", "Ga", "N", "Ga", "Ga", "Ga", "N", "N", "N", "Al", "N", "N", "N", "N", "Al", "Al", "Al", "N", "N", "Ga", "Ga", "Ga", "Ga", "N", "N", "V", "V", "V", "Ni", "Ni", "Ni", "Ni", "Ni", "Ni", "Ni", "Ni", "Ni", "Ni", "Ni", "Ni", "V", "Ni", "V", "Ni", "Ni", "Ni", "Ni", "Ni", "V", "V", "V", "V", "Ni", "Ni", "Ni", "Ni", "Ni", "Ni", "Ni", "Ni", "Ni", "V", "V", "V", "Ni", "Ni", "Ni", "Ni", "Ni", "Ni", "Ni", "Ni", "Ni", "V", "V", "V", "Ni", "Ni", "Ni", "Ni", "Ni", "Ni", "Ni", "Ni", "Ni"], "cartesian_positions_angstrom": [[-11.385, 0.43, -16.993], [-7.206, 3.03, -17.031], [-9.268, 4.321, -17.066], [-11.442, 3.029, -16.993], [-5.091, 1.714, -17.051], [-5.072, 4.329, -17.048], [-2.993, 0.454, -16.966], [-9.297, 1.714, -17.041], [-3.039, 3.022, -16.962], [-7.188, 0.471, -16.961], [-0.928, 1.707, -16.945], [-0.926, 4.311, -16.91], [-9.961, 3.085, -15.191], [-5.699, 3.053, -15.184], [-11.941, 1.695, -15.054], [-7.849, 1.793, -15.05], [-3.751, 1.642, -15.015], [-1.573, 3.004, -15.002], [-7.838, 4.237, -15.004], [-3.699, 4.337, -14.882], [-12.023, 4.325, -14.863], [-9.904, 0.414, -14.696], [-5.805, 0.423, -14.671], [-1.534, 0.497, -14.404], [-3.044, 0.494, -13.323], [-0.102, 0.509, -13.268], [-3.022, 2.788, -13.196], [-0.127, 2.731, -13.172], [-6.422, 2.587, -13.129], [-9.346, 2.576, -13.118], [-9.508, 0.584, -13.016], [-6.186, 0.598, -12.995], [-3.156, 5.133, -11.428], [-12.569, 5.119, -11.404], [-3.154, 3.224, -11.377], [-12.573, 3.215, -11.362], [-6.315, 3.196, -11.338], [-9.422, 3.19, -11.329], [-9.431, 5.075, -11.27], [-6.29, 5.079, -11.262], [-1.576, 0.587, -10.507], [-11.029, 0.566, -10.442], [-4.689, 0.571, -10.445], [-4.717, 2.525, -10.449], [-1.576, 2.541, -10.443], [-11.013, 2.519, -10.434], [-7.863, 0.559, -10.392], [-7.864, 2.509, -10.383], [-1.575, 5.107, -8.65], [-1.575, 3.212, -8.653], [-4.718, 3.204, -8.65], [-4.7, 5.097, -8.614], [-11.022, 5.095, -8.61], [-11.011, 3.202, -8.64], [-7.863, 5.089, -8.574], [-7.864, 3.2, -8.604], [-0.013, 0.58, -7.732], [-3.134, 0.581, -7.73], [-6.277, 0.574, -7.717], [-9.448, 0.573, -7.714], [-3.144, 2.545, -7.718], [-0.006, 2.544, -7.716], [-6.28, 2.538, -7.704], [-9.446, 2.536, -7.7], [-6.286, 0.006, -5.888], [-6.289, 3.211, -5.908], [-3.142, 0.01, -5.897], [-3.146, 3.212, -5.916], [-12.585, 0.01, -5.898], [-12.583, 3.212, -5.915], [-9.439, 0.006, -5.886], [-9.438, 3.211, -5.905], [-7.864, 2.55, -4.994], [-7.864, 0.584, -4.994], [-4.718, 2.55, -4.994], [-4.718, 0.584, -4.994], [-1.573, 2.55, -4.994], [-1.573, 0.584, -4.994], [-11.009, 2.55, -4.994], [-11.009, 0.584, -4.994], [-4.718, 0.012, -3.178], [-4.718, 3.217, -3.178], [-1.573, 0.012, -3.178], [-1.573, 3.217, -3.178], [-11.009, 0.012, -3.178], [-11.009, 3.217, -3.178], [-7.864, 0.012, -3.178], [-7.864, 3.217, -3.178], [-6.291, 2.55, -2.27], [-6.291, 0.584, -2.27], [-3.145, 2.55, -2.27], [-3.145, 0.584, -2.27], [-12.582, 2.55, -2.27], [-12.582, 0.584, -2.27], [-9.436, 2.55, -2.27], [-9.436, 0.584, -2.27], [-3.145, 0.012, -0.454], [-3.145, 3.217, -0.454], [-12.582, 0.012, -0.454], [-12.582, 3.217, -0.454], [-9.436, 0.012, -0.454], [-9.436, 3.217, -0.454], [-6.291, 0.012, -0.454], [-6.291, 3.217, -0.454], [-4.718, 2.55, 0.454], [-4.718, 0.584, 0.454], [-1.573, 2.55, 0.454], [-1.573, 0.584, 0.454], [-11.009, 2.55, 0.454], [-11.009, 0.584, 0.454], [-7.864, 2.55, 0.454], [-7.864, 0.584, 0.454], [-1.573, 0.012, 2.27], [-1.573, 3.217, 2.27], [-11.009, 0.012, 2.27], [-11.009, 3.217, 2.27], [-7.864, 0.012, 2.27], [-7.864, 3.217, 2.27], [-4.718, 0.012, 2.27], [-4.718, 3.217, 2.27], [-3.145, 2.55, 3.178], [-3.145, 0.584, 3.178], [-12.582, 2.55, 3.178], [-12.582, 0.584, 3.178], [-9.436, 2.55, 3.178], [-9.436, 0.584, 3.178], [-6.291, 2.55, 3.178], [-6.291, 0.584, 3.178], [-12.582, 0.012, 4.994], [-12.582, 3.217, 4.994], [-9.436, 0.012, 4.994], [-9.436, 3.217, 4.994], [-6.291, 0.012, 4.994], [-6.291, 3.217, 4.994], [-3.145, 0.012, 4.994], [-3.145, 3.217, 4.994], [-1.573, 2.554, 5.896], [-1.57, 0.589, 5.919], [-11.01, 2.548, 5.882], [-11.01, 0.587, 5.903], [-7.862, 2.549, 5.885], [-7.864, 0.586, 5.903], [-4.718, 2.555, 5.899], [-4.721, 0.588, 5.92], [-7.86, 5.098, 7.698], [-11.011, 5.1, 7.699], [-4.725, 5.116, 7.734], [-1.564, 5.117, 7.733], [-11.006, 3.211, 7.703], [-7.863, 3.209, 7.707], [-1.568, 3.222, 7.722], [-4.724, 3.221, 7.727], [-9.436, 2.529, 8.577], [-9.436, 0.572, 8.612], [-3.144, 2.565, 8.612], [-12.573, 2.549, 8.603], [-6.298, 2.547, 8.616], [-3.145, 0.601, 8.653], [-6.32, 0.584, 8.655], [-12.554, 0.588, 8.658], [-9.434, 5.065, 10.381], [-9.437, 3.196, 10.387], [-12.558, 3.233, 10.407], [-3.138, 3.257, 10.431], [-6.311, 3.226, 10.43], [-3.144, 5.144, 10.461], [-6.371, 5.108, 10.464], [-12.503, 5.114, 10.471], [-4.776, 0.632, 11.308], [-1.521, 0.635, 11.324], [-1.561, 2.657, 11.379], [-4.704, 2.662, 11.387], [-10.997, 2.647, 11.387], [-7.885, 2.641, 11.404], [-10.905, 0.56, 11.458], [-7.962, 0.543, 11.461], [-9.453, 0.659, 13.07], [-5.151, 0.6, 13.172], [-1.16, 0.584, 13.198], [-7.349, 4.548, 13.284], [-11.531, 4.517, 13.282], [-9.425, 3.15, 13.402], [-3.167, 1.955, 13.556], [-3.188, 4.426, 13.571], [-5.281, 3.193, 13.577], [-11.61, 1.916, 13.53], [-1.086, 3.236, 13.582], [-7.324, 1.912, 13.557], [-10.089, 4.493, 15.336], [-5.931, 4.5, 15.442], [-10.079, 1.887, 15.399], [-7.99, 3.224, 15.395], [-1.706, 1.893, 15.493], [-12.166, 3.227, 15.421], [-8.02, 0.619, 15.418], [-12.214, 0.61, 15.416], [-1.727, 4.487, 15.514], [-3.83, 0.648, 15.474], [-5.915, 1.886, 15.506], [-3.828, 3.186, 15.521], [-2.432, 0.654, 17.501], [-6.635, 0.64, 17.474], [-10.808, 0.641, 17.404], [-4.53, 4.479, 17.504], [-8.716, 4.468, 17.444], [-0.32, 4.471, 17.48], [-4.528, 1.909, 17.521], [-8.705, 1.919, 17.445], [-0.312, 1.912, 17.468], [-6.611, 3.201, 17.474], [-10.79, 3.196, 17.42], [-2.418, 3.192, 17.513], [-1.026, 3.187, 19.498], [-5.231, 3.197, 19.524], [-9.416, 3.194, 19.474], [-3.136, 1.92, 19.536], [-7.318, 1.925, 19.493], [-11.501, 1.92, 19.465], [-3.135, 4.464, 19.53], [-7.32, 4.462, 19.495], [-11.501, 4.464, 19.469], [-5.23, 0.644, 19.535], [-9.412, 0.646, 19.464], [-1.026, 0.646, 19.498], [-12.192, 0.654, 21.508], [-3.824, 0.639, 21.59], [-7.997, 0.65, 21.52], [-1.725, 4.468, 21.511], [-5.923, 4.467, 21.552], [-10.11, 4.482, 21.499], [-1.732, 1.911, 21.522], [-5.925, 1.918, 21.548], [-10.11, 1.91, 21.496], [-3.85, 3.194, 21.572], [-8.028, 3.196, 21.51], [-12.216, 3.191, 21.49]]}, "structure_relaxed_in_r2scan": {"lattice_angstrom": [[0.0, 5.098, 0.0], [-12.582, 0.0, 0.0], [-3.583, 0.151, 40.548]], "species": ["Ni", "V", "Ni", "V", "Ni", "Ni", "Ni", "Ni", "V", "Ni", "Ni", "Ni", "Ni", "Ni", "Ni", "Ni", "Ni", "Ni", "Ni", "Ni", "Ni", "V", "V", "V", "N", "N", "Ga", "Ga", "Ga", "Ga", "N", "N", "Al", "Al", "N", "N", "N", "N", "Al", "Al", "N", "N", "N", "Ga", "Ga", "Ga", "N", "Ga", "Al", "N", "N", "Al", "Al", "N", "Al", "N", "N", "N", "N", "N", "Ga", "Ga", "Ga", "Ga", "Al", "N", "Al", "N", "Al", "N", "Al", "N", "Ga", "N", "Ga", "N", "Ga", "N", "Ga", "N", "Al", "N", "Al", "N", "Al", "N", "Al", "N", "Ga", "N", "Ga", "N", "Ga", "N", "Ga", "N", "Al", "N", "Al", "N", "Al", "N", "Al", "N", "Ga", "N", "Ga", "N", "Ga", "N", "Ga", "N", "Al", "N", "Al", "N", "Al", "N", "Al", "N", "Ga", "N", "Ga", "N", "Ga", "N", "Ga", "N", "Al", "N", "Al", "N", "Al", "N", "Al", "N", "Ga", "N", "Ga", "N", "Ga", "N", "Ga", "N", "Al", "Al", "Al", "Al", "N", "N", "N", "N", "Ga", "N", "Ga", "Ga", "Ga", "N", "N", "N", "Al", "N", "N", "N", "N", "Al", "Al", "Al", "N", "N", "Ga", "Ga", "Ga", "Ga", "N", "N", "V", "V", "V", "Ni", "Ni", "Ni", "Ni", "Ni", "Ni", "Ni", "Ni", "Ni", "Ni", "Ni", "Ni", "V", "Ni", "V", "Ni", "Ni", "Ni", "Ni", "Ni", "V", "V", "V", "V", "Ni", "Ni", "Ni", "Ni", "Ni", "Ni", "Ni", "Ni", "Ni", "V", "V", "V", "Ni", "Ni", "Ni", "Ni", "Ni", "Ni", "Ni", "Ni", "Ni", "V", "V", "V", "Ni", "Ni", "Ni", "Ni", "Ni", "Ni", "Ni", "Ni", "Ni"], "cartesian_positions_angstrom": [[-11.377, 0.441, -16.992], [-7.176, 3.057, -17.021], [-9.243, 4.348, -17.055], [-11.419, 3.056, -16.991], [-5.074, 1.742, -17.044], [-5.053, 4.36, -17.037], [-2.99, 0.476, -16.951], [-9.288, 1.749, -17.018], [-3.017, 3.043, -16.95], [-7.176, 0.509, -16.932], [-0.908, 1.733, -16.916], [-0.911, 4.33, -16.875], [-9.976, 3.147, -15.162], [-5.672, 3.088, -15.158], [-11.922, 1.722, -15.068], [-7.855, 1.834, -15.016], [-3.757, 1.657, -15.019], [-1.564, 3.028, -14.974], [-7.827, 4.257, -14.997], [-3.67, 4.373, -14.845], [-12.04, 4.375, -14.822], [-9.888, 0.423, -14.709], [-5.805, 0.427, -14.671], [-1.532, 0.554, -14.43], [-3.04, 0.568, -13.282], [-0.128, 0.538, -13.238], [-3.014, 2.738, -13.189], [-0.101, 2.708, -13.177], [-6.436, 2.595, -13.138], [-9.346, 2.575, -13.12], [-9.489, 0.6, -13.013], [-6.19, 0.623, -12.987], [-3.156, 5.139, -11.442], [-12.581, 5.121, -11.409], [-3.15, 3.234, -11.362], [-12.577, 3.22, -11.35], [-6.315, 3.206, -11.326], [-9.426, 3.198, -11.312], [-9.436, 5.084, -11.288], [-6.289, 5.091, -11.278], [-1.58, 0.592, -10.484], [-11.033, 0.574, -10.433], [-4.691, 0.582, -10.433], [-4.717, 2.533, -10.464], [-1.578, 2.546, -10.452], [-11.015, 2.525, -10.444], [-7.866, 0.568, -10.383], [-7.866, 2.517, -10.396], [-1.577, 5.11, -8.657], [-1.575, 3.213, -8.642], [-4.718, 3.206, -8.642], [-4.702, 5.102, -8.625], [-11.024, 5.098, -8.622], [-11.013, 3.203, -8.63], [-7.864, 5.094, -8.586], [-7.864, 3.202, -8.596], [-0.013, 0.582, -7.723], [-3.136, 0.584, -7.72], [-6.278, 0.578, -7.71], [-9.449, 0.577, -7.707], [-3.145, 2.546, -7.726], [-0.007, 2.545, -7.722], [-6.28, 2.54, -7.712], [-9.446, 2.538, -7.708], [-6.287, 0.007, -5.896], [-6.289, 3.21, -5.9], [-3.143, 0.01, -5.904], [-3.146, 3.211, -5.908], [-12.585, 0.009, -5.905], [-12.582, 3.211, -5.907], [-9.44, 0.006, -5.894], [-9.438, 3.21, -5.898], [-7.864, 2.55, -4.994], [-7.864, 0.584, -4.994], [-4.718, 2.55, -4.994], [-4.718, 0.584, -4.994], [-1.573, 2.55, -4.994], [-1.573, 0.584, -4.994], [-11.009, 2.55, -4.994], [-11.009, 0.584, -4.994], [-4.718, 0.012, -3.178], [-4.718, 3.217, -3.178], [-1.573, 0.012, -3.178], [-1.573, 3.217, -3.178], [-11.009, 0.012, -3.178], [-11.009, 3.217, -3.178], [-7.864, 0.012, -3.178], [-7.864, 3.217, -3.178], [-6.291, 2.55, -2.27], [-6.291, 0.584, -2.27], [-3.145, 2.55, -2.27], [-3.145, 0.584, -2.27], [-12.582, 2.55, -2.27], [-12.582, 0.584, -2.27], [-9.436, 2.55, -2.27], [-9.436, 0.584, -2.27], [-3.145, 0.012, -0.454], [-3.145, 3.217, -0.454], [-12.582, 0.012, -0.454], [-12.582, 3.217, -0.454], [-9.436, 0.012, -0.454], [-9.436, 3.217, -0.454], [-6.291, 0.012, -0.454], [-6.291, 3.217, -0.454], [-4.718, 2.55, 0.454], [-4.718, 0.584, 0.454], [-1.573, 2.55, 0.454], [-1.573, 0.584, 0.454], [-11.009, 2.55, 0.454], [-11.009, 0.584, 0.454], [-7.864, 2.55, 0.454], [-7.864, 0.584, 0.454], [-1.573, 0.012, 2.27], [-1.573, 3.217, 2.27], [-11.009, 0.012, 2.27], [-11.009, 3.217, 2.27], [-7.864, 0.012, 2.27], [-7.864, 3.217, 2.27], [-4.718, 0.012, 2.27], [-4.718, 3.217, 2.27], [-3.145, 2.55, 3.178], [-3.145, 0.584, 3.178], [-12.582, 2.55, 3.178], [-12.582, 0.584, 3.178], [-9.436, 2.55, 3.178], [-9.436, 0.584, 3.178], [-6.291, 2.55, 3.178], [-6.291, 0.584, 3.178], [-12.582, 0.012, 4.994], [-12.582, 3.217, 4.994], [-9.436, 0.012, 4.994], [-9.436, 3.217, 4.994], [-6.291, 0.012, 4.994], [-6.291, 3.217, 4.994], [-3.145, 0.012, 4.994], [-3.145, 3.217, 4.994], [-1.573, 2.553, 5.907], [-1.57, 0.589, 5.909], [-11.01, 2.548, 5.892], [-11.01, 0.589, 5.89], [-7.862, 2.549, 5.895], [-7.863, 0.589, 5.889], [-4.719, 2.553, 5.909], [-4.72, 0.589, 5.908], [-7.862, 5.105, 7.701], [-11.016, 5.104, 7.702], [-4.725, 5.116, 7.738], [-1.566, 5.116, 7.741], [-11.011, 3.214, 7.692], [-7.863, 3.214, 7.7], [-1.57, 3.221, 7.715], [-4.724, 3.22, 7.72], [-9.44, 2.54, 8.591], [-9.441, 0.586, 8.588], [-3.145, 2.564, 8.626], [-12.573, 2.553, 8.62], [-6.3, 2.552, 8.632], [-3.146, 0.603, 8.64], [-6.314, 0.592, 8.633], [-12.56, 0.592, 8.646], [-9.435, 5.085, 10.376], [-9.448, 3.216, 10.376], [-12.553, 3.236, 10.406], [-3.139, 3.255, 10.423], [-6.319, 3.234, 10.427], [-3.147, 5.145, 10.47], [-6.379, 5.118, 10.464], [-12.504, 5.119, 10.484], [-4.781, 0.633, 11.298], [-1.527, 0.633, 11.316], [-1.558, 2.659, 11.399], [-4.709, 2.67, 11.405], [-10.993, 2.653, 11.421], [-7.901, 2.638, 11.421], [-10.906, 0.572, 11.441], [-7.958, 0.586, 11.387], [-9.451, 0.648, 13.075], [-5.15, 0.599, 13.169], [-1.175, 0.595, 13.208], [-7.374, 4.526, 13.358], [-11.54, 4.508, 13.328], [-9.426, 3.149, 13.412], [-3.183, 1.959, 13.565], [-3.204, 4.429, 13.589], [-5.285, 3.195, 13.57], [-11.629, 1.91, 13.541], [-1.105, 3.24, 13.579], [-7.329, 1.898, 13.564], [-10.112, 4.488, 15.348], [-5.949, 4.498, 15.451], [-10.105, 1.885, 15.412], [-8.016, 3.212, 15.399], [-1.726, 1.894, 15.503], [-12.193, 3.22, 15.427], [-8.034, 0.622, 15.442], [-12.234, 0.611, 15.442], [-1.748, 4.488, 15.523], [-3.84, 0.653, 15.493], [-5.934, 1.886, 15.512], [-3.868, 3.184, 15.547], [-2.423, 0.65, 17.522], [-6.631, 0.64, 17.494], [-10.803, 0.636, 17.424], [-4.523, 4.477, 17.517], [-8.713, 4.464, 17.454], [-0.317, 4.464, 17.491], [-4.523, 1.907, 17.533], [-8.704, 1.918, 17.457], [-0.308, 1.911, 17.477], [-6.606, 3.2, 17.48], [-10.783, 3.194, 17.428], [-2.413, 3.188, 17.518], [-1.004, 3.182, 19.514], [-5.209, 3.195, 19.538], [-9.397, 3.193, 19.491], [-3.119, 1.919, 19.551], [-7.3, 1.928, 19.505], [-11.48, 1.92, 19.476], [-3.117, 4.464, 19.542], [-7.302, 4.462, 19.507], [-11.484, 4.464, 19.483], [-5.215, 0.641, 19.549], [-9.394, 0.645, 19.479], [-1.005, 0.646, 19.505], [-12.171, 0.657, 21.512], [-3.796, 0.633, 21.603], [-7.963, 0.651, 21.521], [-1.694, 4.462, 21.518], [-5.898, 4.467, 21.573], [-10.088, 4.483, 21.524], [-1.706, 1.911, 21.534], [-5.898, 1.916, 21.569], [-10.088, 1.911, 21.519], [-3.829, 3.192, 21.594], [-8.0, 3.196, 21.528], [-12.185, 3.186, 21.51]]}}, {"contact_face": "(001)", "contact_strains_percent": [3.3, -4.4], "area_angstrom2": 48.1, "formula": "Al27Ga29N57Ni51V20", "electron_barrier_eV": 1.29, "hole_barrier_eV": 2.89, "interface_energy_J_per_m2": 1.77, "rough_electron_barrier_at_the_opposite_face_eV": 1.52, "k_mesh": [6, 4, 1], "largest_force_eV_per_angstrom": 0.091, "relaxation_settled": true, "thickest_mixed_layer_angstrom": 0.2, "contact_atoms": 71, "contact_atoms_over_3.6_angstrom_from_the_semiconductors": 48, "structure_from_the_learned_potential": {"lattice_angstrom": [[0.0, 5.098, 0.0], [-9.436, 0.0, 0.0], [-0.624, -2.529, 42.28]], "species": ["Ni", "Ni", "Ni", "Ni", "Ni", "Ni", "Ni", "Ni", "Ni", "Ni", "Ni", "V", "V", "V", "Ga", "N", "N", "N", "Ga", "Ga", "N", "Al", "Al", "Al", "N", "N", "N", "N", "Ga", "Ga", "N", "Ga", "N", "Al", "Al", "N", "Al", "N", "N", "N", "N", "Ga", "Ga", "Ga", "Al", "N", "Al", "N", "Al", "N", "Ga", "N", "Ga", "N", "Ga", "N", "Al", "N", "Al", "N", "Al", "N", "Ga", "N", "Ga", "N", "Ga", "N", "Al", "N", "Al", "N", "Al", "N", "Ga", "N", "Ga", "N", "Ga", "N", "Al", "N", "Al", "N", "Al", "N", "Ga", "N", "Ga", "N", "Ga", "N", "Al", "N", "Al", "N", "Al", "N", "Ga", "N", "Ga", "N", "Ga", "N", "Al", "Al", "Al", "N", "N", "N", "Ga", "Ga", "N", "N", "Ga", "N", "Al", "N", "Al", "N", "Al", "N", "N", "V", "N", "N", "Ga", "Ga", "Ni", "V", "V", "V", "Ni", "Ni", "Ni", "V", "Ni", "Ni", "Ni", "Ni", "Ni", "Ni", "Ni", "Ni", "Ni", "Ni", "Ni", "Ni", "V", "V", "V", "V", "Ni", "Ni", "Ni", "Ni", "Ni", "Ni", "Ni", "Ni", "Ni", "Ni", "Ni", "Ni", "V", "V", "V", "V", "Ni", "Ni", "Ni", "Ni", "Ni", "Ni", "Ni", "Ni", "Ni", "Ni", "Ni", "Ni", "V", "V", "V", "V"], "cartesian_positions_angstrom": [[-1.148, 4.523, -16.468], [-8.308, 4.522, -16.462], [-1.146, 1.836, -16.431], [-8.308, 1.837, -16.43], [-3.517, 4.477, -16.293], [-5.937, 4.477, -16.29], [-5.936, 1.811, -16.253], [-3.517, 1.811, -16.255], [-7.48, 3.211, -14.765], [-1.96, 3.214, -14.764], [-4.723, 3.16, -14.724], [-7.81, 0.538, -14.292], [-1.626, 0.538, -14.29], [-4.718, 0.433, -14.201], [-9.438, 2.793, -13.443], [-9.436, 0.615, -13.275], [-3.166, 0.553, -13.117], [-6.27, 0.553, -13.116], [-3.247, 2.589, -13.06], [-6.194, 2.587, -13.059], [-9.437, 3.213, -11.475], [-9.435, 5.107, -11.406], [-3.144, 5.08, -11.293], [-6.29, 5.08, -11.293], [-3.158, 3.198, -11.275], [-6.279, 3.198, -11.274], [-1.551, 0.575, -10.468], [-7.884, 0.574, -10.468], [-1.532, 2.539, -10.468], [-7.906, 2.539, -10.468], [-4.718, 0.565, -10.414], [-4.718, 2.519, -10.358], [-1.561, 3.205, -8.656], [-1.56, 5.099, -8.626], [-7.875, 5.099, -8.625], [-7.877, 3.205, -8.656], [-4.718, 5.094, -8.584], [-4.719, 3.207, -8.586], [-3.133, 0.577, -7.723], [-6.303, 0.577, -7.723], [-9.436, 0.581, -7.724], [-0.0, 2.546, -7.714], [-3.127, 2.543, -7.709], [-6.31, 2.543, -7.708], [-6.294, 0.007, -5.893], [-6.295, 3.211, -5.908], [-3.141, 0.007, -5.893], [-3.141, 3.211, -5.908], [-9.436, 0.008, -5.896], [-9.437, 3.211, -5.911], [-7.864, 2.55, -4.994], [-7.864, 0.584, -4.994], [-4.718, 2.55, -4.994], [-4.718, 0.584, -4.994], [-1.573, 2.55, -4.994], [-1.573, 0.584, -4.994], [-4.718, 0.012, -3.178], [-4.718, 3.217, -3.178], [-1.573, 0.012, -3.178], [-1.573, 3.217, -3.178], [-7.864, 0.012, -3.178], [-7.864, 3.217, -3.178], [-6.291, 2.55, -2.27], [-6.291, 0.584, -2.27], [-3.145, 2.55, -2.27], [-3.145, 0.584, -2.27], [-9.436, 2.55, -2.27], [-9.436, 0.584, -2.27], [-3.145, 0.012, -0.454], [-3.145, 3.217, -0.454], [-9.436, 0.012, -0.454], [-9.436, 3.217, -0.454], [-6.291, 0.012, -0.454], [-6.291, 3.217, -0.454], [-4.718, 2.55, 0.454], [-4.718, 0.584, 0.454], [-1.573, 2.55, 0.454], [-1.573, 0.584, 0.454], [-7.864, 2.55, 0.454], [-7.864, 0.584, 0.454], [-1.573, 0.012, 2.27], [-1.573, 3.217, 2.27], [-7.864, 0.012, 2.27], [-7.864, 3.217, 2.27], [-4.718, 0.012, 2.27], [-4.718, 3.217, 2.27], [-3.145, 2.55, 3.178], [-3.145, 0.584, 3.178], [-9.436, 2.55, 3.178], [-9.436, 0.584, 3.178], [-6.291, 2.55, 3.178], [-6.291, 0.584, 3.178], [-9.436, 0.012, 4.994], [-9.436, 3.217, 4.994], [-6.291, 0.012, 4.994], [-6.291, 3.217, 4.994], [-3.145, 0.012, 4.994], [-3.145, 3.217, 4.994], [-1.572, 2.55, 5.884], [-1.574, 0.588, 5.908], [-7.863, 2.552, 5.889], [-7.863, 0.587, 5.922], [-4.719, 2.551, 5.888], [-4.718, 0.587, 5.913], [-1.574, 5.105, 7.7], [-4.715, 5.106, 7.708], [-7.858, 5.107, 7.723], [-1.571, 3.214, 7.716], [-7.862, 3.214, 7.724], [-4.724, 3.213, 7.724], [-0.003, 2.544, 8.595], [-3.145, 2.546, 8.6], [-0.015, 0.583, 8.637], [-3.142, 0.587, 8.633], [-6.29, 2.544, 8.609], [-6.273, 0.581, 8.654], [-3.133, 5.112, 10.414], [-3.145, 3.237, 10.4], [-0.032, 5.128, 10.438], [-9.428, 3.233, 10.439], [-6.255, 5.13, 10.465], [-6.32, 3.23, 10.464], [-7.872, 0.718, 11.234], [-7.883, 2.575, 11.31], [-4.664, 0.616, 11.427], [-1.592, 0.61, 11.424], [-4.657, 2.653, 11.468], [-1.624, 2.649, 11.463], [-7.756, 0.648, 13.167], [-3.031, 0.546, 13.173], [-0.741, 0.654, 13.316], [-5.351, 0.651, 13.341], [-0.537, 3.187, 13.481], [-2.976, 3.105, 13.493], [-5.356, 3.207, 13.598], [-7.661, 3.212, 13.628], [-1.812, 4.482, 15.166], [-1.811, 1.85, 15.186], [-8.892, 4.537, 15.196], [-4.162, 1.844, 15.209], [-8.885, 1.877, 15.216], [-4.156, 4.503, 15.206], [-6.527, 4.553, 15.238], [-6.534, 1.87, 15.245], [-0.645, 0.632, 16.993], [-7.713, 3.21, 16.978], [-5.333, 0.638, 17.012], [-2.986, 3.182, 16.96], [-2.983, 0.631, 17.0], [-0.628, 3.185, 16.972], [-7.716, 0.657, 17.043], [-5.351, 3.187, 16.982], [-1.813, 4.449, 18.788], [-8.893, 1.929, 18.788], [-6.525, 4.455, 18.787], [-4.169, 1.92, 18.786], [-1.812, 1.92, 18.787], [-8.893, 4.456, 18.79], [-6.525, 1.93, 18.786], [-4.169, 4.448, 18.788], [-3.0, 0.638, 20.57], [-0.632, 3.192, 20.592], [-7.699, 0.644, 20.567], [-5.35, 3.187, 20.599], [-5.348, 0.64, 20.583], [-3.001, 3.183, 20.589], [-0.634, 0.645, 20.571], [-7.698, 3.189, 20.594], [-4.179, 4.47, 22.393], [-1.826, 1.902, 22.36], [-8.875, 4.481, 22.353], [-6.523, 1.896, 22.398], [-4.179, 1.895, 22.398], [-1.826, 4.478, 22.354], [-8.876, 1.904, 22.36], [-6.523, 4.472, 22.394], [-5.35, 0.625, 24.286], [-3.018, 3.187, 24.164], [-0.632, 0.647, 24.126], [-7.684, 3.187, 24.167], [-7.702, 0.624, 24.205], [-5.35, 3.191, 24.209], [-3.0, 0.622, 24.202], [-0.632, 3.217, 24.047]]}, "structure_relaxed_in_r2scan": {"lattice_angstrom": [[0.0, 5.098, 0.0], [-9.436, 0.0, 0.0], [-0.612, -2.559, 42.243]], "species": ["Ni", "Ni", "Ni", "Ni", "Ni", "Ni", "Ni", "Ni", "Ni", "Ni", "Ni", "V", "V", "V", "Ga", "N", "N", "N", "Ga", "Ga", "N", "Al", "Al", "Al", "N", "N", "N", "N", "Ga", "Ga", "N", "Ga", "N", "Al", "Al", "N", "Al", "N", "N", "N", "N", "Ga", "Ga", "Ga", "Al", "N", "Al", "N", "Al", "N", "Ga", "N", "Ga", "N", "Ga", "N", "Al", "N", "Al", "N", "Al", "N", "Ga", "N", "Ga", "N", "Ga", "N", "Al", "N", "Al", "N", "Al", "N", "Ga", "N", "Ga", "N", "Ga", "N", "Al", "N", "Al", "N", "Al", "N", "Ga", "N", "Ga", "N", "Ga", "N", "Al", "N", "Al", "N", "Al", "N", "Ga", "N", "Ga", "N", "Ga", "N", "Al", "Al", "Al", "N", "N", "N", "Ga", "Ga", "N", "N", "Ga", "N", "Al", "N", "Al", "N", "Al", "N", "N", "V", "N", "N", "Ga", "Ga", "Ni", "V", "V", "V", "Ni", "Ni", "Ni", "V", "Ni", "Ni", "Ni", "Ni", "Ni", "Ni", "Ni", "Ni", "Ni", "Ni", "Ni", "Ni", "V", "V", "V", "V", "Ni", "Ni", "Ni", "Ni", "Ni", "Ni", "Ni", "Ni", "Ni", "Ni", "Ni", "Ni", "V", "V", "V", "V", "Ni", "Ni", "Ni", "Ni", "Ni", "Ni", "Ni", "Ni", "Ni", "Ni", "Ni", "Ni", "V", "V", "V", "V"], "cartesian_positions_angstrom": [[-1.135, 4.564, -16.432], [-8.303, 4.567, -16.433], [-1.134, 1.881, -16.388], [-8.304, 1.882, -16.388], [-3.51, 4.521, -16.291], [-5.929, 4.523, -16.291], [-5.921, 1.844, -16.216], [-3.519, 1.844, -16.216], [-7.466, 3.26, -14.732], [-1.975, 3.26, -14.732], [-4.719, 3.236, -14.715], [-7.804, 0.554, -14.279], [-1.634, 0.556, -14.281], [-4.718, 0.426, -14.175], [-9.438, 2.819, -13.466], [-9.437, 0.627, -13.275], [-3.182, 0.581, -13.086], [-6.257, 0.581, -13.086], [-3.284, 2.607, -13.057], [-6.156, 2.608, -13.058], [-9.437, 3.225, -11.466], [-9.437, 5.114, -11.42], [-3.148, 5.085, -11.288], [-6.29, 5.085, -11.288], [-3.162, 3.208, -11.253], [-6.277, 3.208, -11.253], [-1.551, 0.586, -10.459], [-7.887, 0.586, -10.459], [-1.53, 2.548, -10.483], [-7.908, 2.548, -10.483], [-4.719, 0.577, -10.395], [-4.719, 2.528, -10.355], [-1.56, 3.207, -8.647], [-1.56, 5.104, -8.636], [-7.878, 5.103, -8.636], [-7.878, 3.207, -8.647], [-4.719, 5.098, -8.588], [-4.719, 3.21, -8.567], [-3.132, 0.581, -7.715], [-6.306, 0.581, -7.715], [-9.437, 0.584, -7.717], [-0.0, 2.547, -7.72], [-3.125, 2.544, -7.713], [-6.312, 2.544, -7.712], [-6.295, 0.008, -5.899], [-6.296, 3.211, -5.898], [-3.141, 0.008, -5.899], [-3.141, 3.211, -5.898], [-9.436, 0.009, -5.902], [-9.436, 3.212, -5.903], [-7.864, 2.55, -4.994], [-7.864, 0.584, -4.994], [-4.718, 2.55, -4.994], [-4.718, 0.584, -4.994], [-1.573, 2.55, -4.994], [-1.573, 0.584, -4.994], [-4.718, 0.012, -3.178], [-4.718, 3.217, -3.178], [-1.573, 0.012, -3.178], [-1.573, 3.217, -3.178], [-7.864, 0.012, -3.178], [-7.864, 3.217, -3.178], [-6.291, 2.55, -2.27], [-6.291, 0.584, -2.27], [-3.145, 2.55, -2.27], [-3.145, 0.584, -2.27], [-9.436, 2.55, -2.27], [-9.436, 0.584, -2.27], [-3.145, 0.012, -0.454], [-3.145, 3.217, -0.454], [-9.436, 0.012, -0.454], [-9.436, 3.217, -0.454], [-6.291, 0.012, -0.454], [-6.291, 3.217, -0.454], [-4.718, 2.55, 0.454], [-4.718, 0.584, 0.454], [-1.573, 2.55, 0.454], [-1.573, 0.584, 0.454], [-7.864, 2.55, 0.454], [-7.864, 0.584, 0.454], [-1.573, 0.012, 2.27], [-1.573, 3.217, 2.27], [-7.864, 0.012, 2.27], [-7.864, 3.217, 2.27], [-4.718, 0.012, 2.27], [-4.718, 3.217, 2.27], [-3.145, 2.55, 3.178], [-3.145, 0.584, 3.178], [-9.436, 2.55, 3.178], [-9.436, 0.584, 3.178], [-6.291, 2.55, 3.178], [-6.291, 0.584, 3.178], [-9.436, 0.012, 4.994], [-9.436, 3.217, 4.994], [-6.291, 0.012, 4.994], [-6.291, 3.217, 4.994], [-3.145, 0.012, 4.994], [-3.145, 3.217, 4.994], [-1.572, 2.549, 5.893], [-1.573, 0.588, 5.896], [-7.863, 2.55, 5.9], [-7.863, 0.586, 5.914], [-4.721, 2.55, 5.898], [-4.719, 0.588, 5.9], [-1.573, 5.106, 7.703], [-4.726, 5.106, 7.711], [-7.864, 5.106, 7.736], [-1.574, 3.215, 7.705], [-7.868, 3.212, 7.715], [-4.734, 3.213, 7.715], [-0.007, 2.545, 8.615], [-3.151, 2.554, 8.605], [-0.019, 0.585, 8.632], [-3.146, 0.597, 8.6], [-6.302, 2.543, 8.631], [-6.278, 0.581, 8.647], [-3.144, 5.127, 10.388], [-3.156, 3.243, 10.389], [-0.04, 5.127, 10.457], [-9.451, 3.241, 10.423], [-6.265, 5.124, 10.482], [-6.331, 3.23, 10.453], [-7.876, 0.724, 11.23], [-7.902, 2.574, 11.329], [-4.667, 0.617, 11.402], [-1.611, 0.611, 11.41], [-4.673, 2.67, 11.484], [-1.631, 2.669, 11.489], [-7.742, 0.602, 13.155], [-3.022, 0.324, 13.107], [-0.736, 0.74, 13.319], [-5.338, 0.748, 13.326], [-0.529, 3.217, 13.48], [-2.949, 3.026, 13.53], [-5.292, 3.238, 13.612], [-7.629, 3.202, 13.626], [-1.805, 4.496, 15.169], [-1.791, 1.85, 15.223], [-8.875, 4.558, 15.168], [-4.126, 1.839, 15.237], [-8.865, 1.889, 15.202], [-4.121, 4.512, 15.221], [-6.502, 4.588, 15.193], [-6.506, 1.89, 15.236], [-0.618, 0.628, 16.982], [-7.688, 3.251, 16.956], [-5.316, 0.635, 17.001], [-2.965, 3.204, 16.949], [-2.964, 0.632, 17.047], [-0.594, 3.178, 16.973], [-7.694, 0.673, 17.036], [-5.337, 3.184, 16.982], [-1.789, 4.454, 18.785], [-8.869, 1.941, 18.778], [-6.506, 4.468, 18.786], [-4.152, 1.927, 18.783], [-1.79, 1.927, 18.782], [-8.869, 4.47, 18.786], [-6.507, 1.94, 18.777], [-4.152, 4.451, 18.787], [-2.981, 0.642, 20.562], [-0.612, 3.2, 20.588], [-7.68, 0.654, 20.57], [-5.331, 3.19, 20.605], [-5.33, 0.647, 20.579], [-2.983, 3.185, 20.577], [-0.613, 0.656, 20.558], [-7.677, 3.198, 20.574], [-4.159, 4.474, 22.384], [-1.804, 1.916, 22.346], [-8.857, 4.488, 22.339], [-6.504, 1.904, 22.397], [-4.159, 1.901, 22.397], [-1.805, 4.484, 22.339], [-8.858, 1.919, 22.346], [-6.504, 4.478, 22.385], [-5.332, 0.613, 24.292], [-2.994, 3.202, 24.173], [-0.613, 0.656, 24.113], [-7.669, 3.204, 24.172], [-7.693, 0.628, 24.19], [-5.331, 3.194, 24.171], [-2.97, 0.625, 24.188], [-0.615, 3.231, 24.028]]}}, {"contact_face": "(103)", "contact_strains_percent": [-0.7, -2.6], "area_angstrom2": 64.1, "formula": "Al36Ga40N76Ni54V19", "electron_barrier_eV": 1.55, "hole_barrier_eV": 2.64, "interface_energy_J_per_m2": 2.35, "rough_electron_barrier_at_the_opposite_face_eV": 1.66, "k_mesh": [4, 4, 1], "largest_force_eV_per_angstrom": 0.064, "relaxation_settled": true, "thickest_mixed_layer_angstrom": 0.0, "contact_atoms": 73, "contact_atoms_over_3.6_angstrom_from_the_semiconductors": 46, "structure_from_the_learned_potential": {"lattice_angstrom": [[6.291, 5.098, 0.0], [-6.291, 5.098, 0.0], [3.557, -2.033, 38.667]], "species": ["Ni", "Ni", "Ni", "Ni", "Ni", "Ni", "V", "V", "V", "Ni", "Ni", "Ni", "Ni", "Ni", "Ni", "Ni", "Ni", "Ni", "V", "V", "Ga", "Ga", "Ga", "N", "Ga", "N", "N", "N", "N", "N", "Al", "N", "Al", "N", "Al", "Al", "N", "Ga", "Ga", "N", "Ga", "Ga", "N", "N", "N", "N", "Al", "N", "Al", "N", "Al", "Al", "N", "N", "N", "N", "Ga", "Ga", "Ga", "Ga", "Al", "N", "Al", "N", "Al", "N", "Al", "N", "Ga", "N", "Ga", "N", "Ga", "N", "Ga", "N", "Al", "N", "Al", "N", "Al", "N", "Al", "N", "Ga", "N", "Ga", "N", "Ga", "N", "Ga", "N", "Al", "N", "Al", "N", "Al", "N", "Al", "N", "Ga", "N", "Ga", "N", "Ga", "N", "Ga", "N", "Al", "N", "Al", "N", "Al", "N", "Al", "N", "Ga", "N", "Ga", "N", "Ga", "N", "Ga", "N", "Al", "N", "Al", "N", "Al", "N", "Al", "N", "Ga", "N", "Ga", "N", "Ga", "N", "Ga", "N", "Al", "Al", "Al", "Al", "N", "N", "N", "N", "N", "Ga", "N", "Ga", "Ga", "Ga", "N", "N", "Al", "Al", "N", "N", "N", "Al", "N", "Al", "N", "N", "N", "N", "Ga", "Ga", "Ga", "Ga", "V", "V", "Ni", "Ni", "Ni", "Ni", "Ni", "Ni", "Ni", "Ni", "Ni", "V", "V", "V", "Ni", "Ni", "Ni", "Ni", "Ni", "Ni", "Ni", "Ni", "Ni", "V", "V", "V", "Ni", "Ni", "Ni", "Ni", "Ni", "Ni", "Ni", "Ni", "Ni", "V", "V", "V", "Ni", "Ni", "Ni", "Ni", "Ni", "Ni", "Ni", "Ni", "Ni", "V", "V", "V", "Ni", "Ni", "Ni"], "cartesian_positions_angstrom": [[-0.828, 3.218, -17.169], [-0.772, 6.597, -17.064], [5.532, 4.959, -17.044], [1.644, 3.309, -16.745], [1.652, 6.524, -16.6], [-4.665, 4.988, -16.617], [-2.303, 4.959, -16.218], [-2.087, 8.331, -16.117], [4.034, 6.566, -16.067], [0.197, 4.834, -15.67], [0.227, 1.643, -15.659], [0.224, 8.269, -15.581], [-3.683, 6.871, -15.323], [-3.78, 3.237, -15.217], [2.793, 4.607, -14.857], [-1.395, 3.268, -14.812], [5.242, 4.962, -14.504], [-1.617, 6.003, -14.184], [1.293, 6.255, -14.124], [-4.58, 5.206, -14.021], [3.245, 2.74, -13.279], [-0.01, 2.425, -13.226], [-0.217, 8.068, -13.214], [2.792, 5.722, -13.169], [-2.91, 2.576, -13.176], [-0.081, 5.904, -13.05], [0.186, 0.442, -13.048], [-3.176, 5.723, -13.019], [0.032, 3.198, -11.441], [3.156, 3.23, -11.423], [3.104, 5.119, -11.374], [-3.128, 3.188, -11.365], [-0.014, 5.11, -11.343], [-0.03, 8.333, -11.32], [-3.136, 5.084, -11.265], [0.013, 10.199, -11.233], [4.69, 5.69, -10.464], [1.563, 7.619, -10.468], [1.591, 2.547, -10.467], [1.556, 5.666, -10.434], [-1.549, 2.546, -10.442], [-1.59, 7.621, -10.439], [-1.568, 5.661, -10.408], [-4.703, 5.686, -10.385], [1.576, 3.209, -8.655], [1.574, 8.301, -8.654], [4.703, 5.103, -8.619], [-1.584, 8.307, -8.643], [1.569, 5.103, -8.612], [-1.562, 3.206, -8.641], [-1.566, 5.099, -8.59], [-4.713, 5.097, -8.584], [-0.01, 0.576, -7.722], [3.141, 5.678, -7.721], [0.003, 5.68, -7.711], [-3.141, 5.675, -7.703], [-0.001, 7.645, -7.722], [3.145, 7.641, -7.722], [0.008, 2.541, -7.718], [-3.149, 7.641, -7.713], [0.002, 5.106, -5.891], [0.002, 3.21, -5.914], [-3.144, 5.103, -5.886], [-3.145, 3.208, -5.914], [3.145, 5.107, -5.894], [3.144, 3.213, -5.91], [-0.003, 0.007, -5.893], [-0.0, 8.308, -5.914], [-1.573, 2.55, -4.994], [4.718, 5.681, -4.994], [1.573, 7.647, -4.994], [1.573, 5.681, -4.994], [1.573, 2.55, -4.994], [-4.718, 5.681, -4.994], [-1.573, 7.647, -4.994], [-1.573, 5.681, -4.994], [1.573, 5.109, -3.178], [1.573, 3.217, -3.178], [-1.573, 5.109, -3.178], [-1.573, 3.217, -3.178], [4.718, 5.109, -3.178], [-1.573, 8.314, -3.178], [-4.718, 5.109, -3.178], [1.573, 8.314, -3.178], [0.0, 2.55, -2.27], [0.0, 0.584, -2.27], [-3.145, 2.55, -2.27], [3.145, 5.681, -2.27], [3.145, 2.55, -2.27], [-3.145, 5.681, -2.27], [0.0, 7.647, -2.27], [0.0, 5.681, -2.27], [3.145, 5.109, -0.454], [3.145, 3.217, -0.454], [0.0, 5.109, -0.454], [0.0, 3.217, -0.454], [0.0, 0.012, -0.454], [0.0, 8.314, -0.454], [-3.145, 5.109, -0.454], [-3.145, 3.217, -0.454], [1.573, 2.55, 0.454], [-4.718, 5.681, 0.454], [-1.573, 2.55, 0.454], [4.718, 5.681, 0.454], [-1.573, 7.647, 0.454], [-1.573, 5.681, 0.454], [1.573, 7.647, 0.454], [1.573, 5.681, 0.454], [4.718, 5.109, 2.27], [-1.573, 8.314, 2.27], [1.573, 5.109, 2.27], [1.573, 3.217, 2.27], [-4.718, 5.109, 2.27], [1.573, 8.314, 2.27], [-1.573, 5.109, 2.27], [-1.573, 3.217, 2.27], [3.145, 2.55, 3.178], [-3.145, 5.681, 3.178], [0.0, 2.55, 3.178], [0.0, 0.584, 3.178], [0.0, 7.647, 3.178], [0.0, 5.681, 3.178], [-3.145, 2.55, 3.178], [3.145, 5.681, 3.178], [0.0, 0.012, 4.994], [0.0, 8.314, 4.994], [3.145, 5.109, 4.994], [3.145, 3.217, 4.994], [-3.145, 5.109, 4.994], [-3.145, 3.217, 4.994], [0.0, 5.109, 4.994], [0.0, 3.217, 4.994], [-1.571, 7.65, 5.889], [-1.564, 5.684, 5.904], [1.57, 2.552, 5.888], [-4.728, 5.684, 5.903], [1.572, 7.65, 5.897], [1.571, 5.687, 5.91], [-1.574, 2.554, 5.9], [4.724, 5.688, 5.915], [-4.744, 5.099, 7.693], [-1.542, 5.104, 7.696], [1.564, 5.112, 7.706], [4.742, 5.11, 7.712], [1.559, 3.22, 7.717], [-1.572, 8.318, 7.718], [1.568, 8.305, 7.74], [-1.576, 3.21, 7.746], [-3.149, 5.704, 8.521], [-3.155, 7.654, 8.577], [3.154, 5.676, 8.609], [0.003, 2.528, 8.627], [-0.014, 7.652, 8.633], [3.138, 7.64, 8.64], [0.014, 5.686, 8.669], [0.008, 0.568, 8.695], [-3.151, 5.14, 10.243], [3.193, 5.023, 10.34], [0.029, 3.199, 10.434], [3.138, 3.158, 10.434], [-0.094, 8.321, 10.467], [0.042, 5.076, 10.482], [-3.214, 3.269, 10.488], [-0.015, 10.225, 10.552], [-1.627, 5.565, 11.286], [4.626, 5.806, 11.341], [1.699, 5.619, 11.38], [-4.616, 5.667, 11.406], [-1.664, 7.541, 11.414], [1.427, 7.713, 11.439], [-1.549, 2.757, 11.438], [1.562, 2.639, 11.462], [-3.285, 4.676, 12.702], [3.095, 6.134, 12.729], [-0.937, 4.725, 13.05], [-0.831, 1.003, 13.149], [1.568, 4.476, 13.254], [-0.576, 8.016, 13.384], [-4.675, 6.39, 13.386], [1.76, 8.002, 13.709], [-2.188, 2.876, 14.01], [-2.263, 6.43, 14.088], [3.999, 4.46, 14.114], [0.173, 2.916, 14.5], [0.228, 6.209, 14.55], [0.254, 9.768, 14.616], [-3.641, 4.667, 15.062], [2.557, 2.902, 15.078], [2.626, 6.221, 15.083], [-1.249, 4.606, 15.515], [-1.253, 1.181, 15.543], [-1.225, 8.0, 15.65], [1.184, 1.217, 16.06], [1.174, 4.58, 16.059], [1.205, 7.987, 16.072], [-2.677, 2.887, 16.546], [-2.66, 6.333, 16.558], [3.622, 4.566, 16.582], [-0.25, 2.89, 17.038], [-0.222, 6.285, 17.046], [-0.221, 9.704, 17.074], [2.184, 2.895, 17.557], [2.202, 6.292, 17.566], [-4.086, 4.598, 17.552], [4.62, 6.295, 18.055], [-1.668, 4.59, 18.025], [-1.658, 7.997, 18.069], [0.784, 7.998, 18.564], [0.76, 1.191, 18.554], [0.764, 4.593, 18.529], [-3.079, 2.898, 19.072], [-3.096, 6.289, 19.039], [3.199, 4.595, 19.071], [-0.669, 2.892, 19.557], [-0.644, 6.305, 19.512], [-0.666, 9.684, 19.559], [1.799, 6.301, 20.06], [-4.528, 4.585, 20.067], [1.757, 2.893, 20.032], [-2.101, 7.981, 20.531], [4.206, 6.276, 20.6], [-2.084, 4.628, 20.535], [0.388, 7.981, 21.058], [0.313, 1.165, 21.049], [0.362, 4.63, 20.977]]}, "structure_relaxed_in_r2scan": {"lattice_angstrom": [[6.291, 5.098, 0.0], [-6.291, 5.098, 0.0], [3.637, -2.055, 38.7]], "species": ["Ni", "Ni", "Ni", "Ni", "Ni", "Ni", "V", "V", "V", "Ni", "Ni", "Ni", "Ni", "Ni", "Ni", "Ni", "Ni", "Ni", "V", "V", "Ga", "Ga", "Ga", "N", "Ga", "N", "N", "N", "N", "N", "Al", "N", "Al", "N", "Al", "Al", "N", "Ga", "Ga", "N", "Ga", "Ga", "N", "N", "N", "N", "Al", "N", "Al", "N", "Al", "Al", "N", "N", "N", "N", "Ga", "Ga", "Ga", "Ga", "Al", "N", "Al", "N", "Al", "N", "Al", "N", "Ga", "N", "Ga", "N", "Ga", "N", "Ga", "N", "Al", "N", "Al", "N", "Al", "N", "Al", "N", "Ga", "N", "Ga", "N", "Ga", "N", "Ga", "N", "Al", "N", "Al", "N", "Al", "N", "Al", "N", "Ga", "N", "Ga", "N", "Ga", "N", "Ga", "N", "Al", "N", "Al", "N", "Al", "N", "Al", "N", "Ga", "N", "Ga", "N", "Ga", "N", "Ga", "N", "Al", "N", "Al", "N", "Al", "N", "Al", "N", "Ga", "N", "Ga", "N", "Ga", "N", "Ga", "N", "Al", "Al", "Al", "Al", "N", "N", "N", "N", "N", "Ga", "N", "Ga", "Ga", "Ga", "N", "N", "Al", "Al", "N", "N", "N", "Al", "N", "Al", "N", "N", "N", "N", "Ga", "Ga", "Ga", "Ga", "V", "V", "Ni", "Ni", "Ni", "Ni", "Ni", "Ni", "Ni", "Ni", "Ni", "V", "V", "V", "Ni", "Ni", "Ni", "Ni", "Ni", "Ni", "Ni", "Ni", "Ni", "V", "V", "V", "Ni", "Ni", "Ni", "Ni", "Ni", "Ni", "Ni", "Ni", "Ni", "V", "V", "V", "Ni", "Ni", "Ni", "Ni", "Ni", "Ni", "Ni", "Ni", "Ni", "V", "V", "V", "Ni", "Ni", "Ni"], "cartesian_positions_angstrom": [[-0.906, 3.245, -17.167], [-0.877, 6.583, -17.043], [5.459, 4.986, -17.063], [1.542, 3.33, -16.764], [1.551, 6.551, -16.622], [-4.754, 5.01, -16.606], [-2.406, 4.944, -16.225], [-2.191, 8.393, -16.223], [3.944, 6.611, -16.068], [0.131, 4.842, -15.672], [0.121, 1.665, -15.708], [0.106, 8.26, -15.609], [-3.772, 6.946, -15.288], [-3.914, 3.248, -15.141], [2.75, 4.501, -14.783], [-1.484, 3.292, -14.806], [5.263, 4.975, -14.49], [-1.618, 6.018, -14.208], [1.285, 6.21, -14.14], [-4.537, 5.274, -14.015], [3.266, 2.72, -13.25], [0.007, 2.481, -13.284], [-0.231, 8.061, -13.229], [2.787, 5.679, -13.169], [-2.94, 2.556, -13.18], [-0.082, 5.964, -13.024], [0.212, 0.501, -13.05], [-3.115, 5.732, -12.992], [0.047, 3.214, -11.436], [3.173, 3.232, -11.381], [3.111, 5.116, -11.379], [-3.119, 3.192, -11.351], [-0.002, 5.122, -11.35], [-0.01, 8.354, -11.314], [-3.118, 5.085, -11.261], [0.03, 10.216, -11.258], [4.705, 5.7, -10.459], [1.573, 7.631, -10.477], [1.599, 2.552, -10.476], [1.566, 5.679, -10.423], [-1.53, 2.555, -10.463], [-1.567, 7.634, -10.444], [-1.552, 5.674, -10.389], [-4.69, 5.694, -10.377], [1.583, 3.212, -8.642], [1.581, 8.304, -8.64], [4.712, 5.109, -8.634], [-1.572, 8.311, -8.628], [1.576, 5.107, -8.621], [-1.553, 3.208, -8.635], [-1.556, 5.103, -8.595], [-4.707, 5.102, -8.592], [-0.003, 0.581, -7.714], [3.15, 5.682, -7.716], [0.012, 5.685, -7.7], [-3.134, 5.68, -7.695], [0.008, 7.647, -7.725], [3.154, 7.642, -7.732], [0.015, 2.544, -7.724], [-3.142, 7.644, -7.72], [0.003, 5.106, -5.897], [0.002, 3.21, -5.904], [-3.143, 5.103, -5.893], [-3.144, 3.208, -5.906], [3.146, 5.108, -5.903], [3.145, 3.213, -5.901], [-0.003, 0.008, -5.901], [0.001, 8.309, -5.903], [-1.573, 2.55, -4.994], [4.718, 5.681, -4.994], [1.573, 7.647, -4.994], [1.573, 5.681, -4.994], [1.573, 2.55, -4.994], [-4.718, 5.681, -4.994], [-1.573, 7.647, -4.994], [-1.573, 5.681, -4.994], [1.573, 5.109, -3.178], [1.573, 3.217, -3.178], [-1.573, 5.109, -3.178], [-1.573, 3.217, -3.178], [4.718, 5.109, -3.178], [-1.573, 8.314, -3.178], [-4.718, 5.109, -3.178], [1.573, 8.314, -3.178], [0.0, 2.55, -2.27], [0.0, 0.584, -2.27], [-3.145, 2.55, -2.27], [3.145, 5.681, -2.27], [3.145, 2.55, -2.27], [-3.145, 5.681, -2.27], [0.0, 7.647, -2.27], [0.0, 5.681, -2.27], [3.145, 5.109, -0.454], [3.145, 3.217, -0.454], [0.0, 5.109, -0.454], [0.0, 3.217, -0.454], [0.0, 0.012, -0.454], [0.0, 8.314, -0.454], [-3.145, 5.109, -0.454], [-3.145, 3.217, -0.454], [1.573, 2.55, 0.454], [-4.718, 5.681, 0.454], [-1.573, 2.55, 0.454], [4.718, 5.681, 0.454], [-1.573, 7.647, 0.454], [-1.573, 5.681, 0.454], [1.573, 7.647, 0.454], [1.573, 5.681, 0.454], [4.718, 5.109, 2.27], [-1.573, 8.314, 2.27], [1.573, 5.109, 2.27], [1.573, 3.217, 2.27], [-4.718, 5.109, 2.27], [1.573, 8.314, 2.27], [-1.573, 5.109, 2.27], [-1.573, 3.217, 2.27], [3.145, 2.55, 3.178], [-3.145, 5.681, 3.178], [0.0, 2.55, 3.178], [0.0, 0.584, 3.178], [0.0, 7.647, 3.178], [0.0, 5.681, 3.178], [-3.145, 2.55, 3.178], [3.145, 5.681, 3.178], [0.0, 0.012, 4.994], [0.0, 8.314, 4.994], [3.145, 5.109, 4.994], [3.145, 3.217, 4.994], [-3.145, 5.109, 4.994], [-3.145, 3.217, 4.994], [0.0, 5.109, 4.994], [0.0, 3.217, 4.994], [-1.572, 7.65, 5.9], [-1.564, 5.686, 5.892], [1.571, 2.552, 5.899], [-4.726, 5.686, 5.891], [1.574, 7.65, 5.908], [1.573, 5.689, 5.895], [-1.574, 2.554, 5.912], [4.724, 5.69, 5.903], [-4.74, 5.103, 7.699], [-1.54, 5.108, 7.703], [1.57, 5.118, 7.709], [4.744, 5.117, 7.72], [1.563, 3.225, 7.706], [-1.573, 8.322, 7.708], [1.574, 8.308, 7.731], [-1.574, 3.212, 7.738], [-3.146, 5.717, 8.506], [-3.154, 7.665, 8.601], [3.157, 5.688, 8.596], [0.009, 2.536, 8.642], [-0.014, 7.657, 8.641], [3.142, 7.653, 8.669], [0.019, 5.694, 8.641], [0.015, 0.577, 8.672], [-3.137, 5.176, 10.251], [3.194, 5.03, 10.351], [0.034, 3.213, 10.426], [3.132, 3.163, 10.439], [-0.088, 8.328, 10.443], [0.053, 5.096, 10.481], [-3.205, 3.297, 10.486], [-0.005, 10.231, 10.56], [-1.604, 5.587, 11.249], [4.638, 5.818, 11.311], [1.701, 5.644, 11.356], [-4.611, 5.658, 11.404], [-1.664, 7.548, 11.447], [1.418, 7.709, 11.443], [-1.535, 2.762, 11.458], [1.552, 2.68, 11.521], [-3.33, 4.624, 12.678], [3.108, 6.131, 12.738], [-0.988, 4.69, 13.053], [-0.857, 0.996, 13.158], [1.519, 4.512, 13.255], [-0.594, 8.04, 13.39], [-4.704, 6.357, 13.376], [1.711, 7.987, 13.7], [-2.224, 2.863, 14.014], [-2.27, 6.417, 14.084], [3.964, 4.453, 14.12], [0.166, 2.913, 14.487], [0.189, 6.207, 14.556], [0.234, 9.773, 14.652], [-3.661, 4.664, 15.043], [2.544, 2.887, 15.078], [2.602, 6.225, 15.075], [-1.276, 4.604, 15.537], [-1.286, 1.172, 15.571], [-1.267, 7.994, 15.652], [1.172, 1.215, 16.068], [1.165, 4.573, 16.056], [1.187, 7.984, 16.082], [-2.69, 2.891, 16.568], [-2.674, 6.318, 16.569], [3.61, 4.567, 16.593], [-0.256, 2.888, 17.044], [-0.235, 6.281, 17.054], [-0.239, 9.701, 17.09], [2.169, 2.892, 17.568], [2.182, 6.29, 17.57], [-4.104, 4.594, 17.566], [4.6, 6.294, 18.073], [-1.682, 4.587, 18.041], [-1.674, 7.995, 18.078], [0.768, 7.997, 18.57], [0.746, 1.194, 18.571], [0.746, 4.584, 18.542], [-3.096, 2.893, 19.083], [-3.102, 6.289, 19.052], [3.185, 4.595, 19.083], [-0.686, 2.884, 19.577], [-0.65, 6.302, 19.526], [-0.678, 9.687, 19.57], [1.786, 6.295, 20.07], [-4.539, 4.59, 20.076], [1.746, 2.89, 20.059], [-2.112, 7.984, 20.529], [4.193, 6.269, 20.615], [-2.089, 4.626, 20.54], [0.377, 7.995, 21.07], [0.294, 1.159, 21.085], [0.348, 4.626, 21.013]]}}], "notes_on_the_results": {"notes": ["the search could add or remove atoms at the chemical potentials given, as if from a reservoir, and the interface energy includes what that gained; had the two crystals been their only source, with pure elements left over or the alloy's proportions shifted, the same cells would give 2.07 J/m², or less if those elements reacted in turn"]}, "run_times": ["structure search with the learned potential PET-MAD, 5 runs (184 to 236 atoms): 1,090 to 1,252 s each on 16 vCPUs (AMD EPYC, Intel Xeon).", "r²SCAN relaxation in our DFT code, 3 runs (184 to 236 atoms): 442 to 993 s each on 16 vCPUs (AMD EPYC, Intel Xeon).", "r²SCAN single point in our DFT code (236 atoms): 7,752 s on 16 vCPUs (Intel Xeon).", "r²SCAN single point in our DFT code, 2 runs (184 to 225 atoms): 378 to 385 s each on 16 vCPUs (AMD EPYC, Intel Xeon)."]}